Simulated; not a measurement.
{"formula": "SrCa2Pd2", "space_group": "C2/c", "property": "Bader charges", "method": {"name": "r²SCAN, with Bader's analysis of the density", "program": "our DFT code", "known_error": "In our tests on over 100 crystals, our DFT code's and VASP's mean charges of an element differed by 0.01 e in the median, and by about 0.3 e at most, in perchlorates, where our DFT code's match a calculation with all the electrons."}, "notes": ["A Bader charge is not an oxidation state: in a salt it's usually smaller, and in an alloy it also counts how the atoms share the space.", "Our own script averages the atoms' charges, and gives any maximum of the density on a bond between two like atoms of a non-metal or metalloid to those atoms.", "Electrons between the atoms, as in an electride, count as an atom's unless the density has a maximum there."], "values": {"mean_charges_e": {"Sr": 1.27, "Ca": 1.18, "Pd": -1.81}, "mean_basin_volumes_Å3": {"Sr": 23.5, "Ca": 19.2, "Pd": 41.7}}, "structure": {"cell": {"a": 13.365, "b": 6.3, "c": 8.206, "beta": 122.75}, "sites": [["Sr", "4e", 0, 0.1376, 0.25], ["Ca", "8f", 0.1971, 0.3934, 0.7848], ["Pd", "8f", 0.0617, 0.3294, 0.9573]], "relaxed_in": "r²SCAN", "starting_structure": "a calculated one from the Alexandria database"}, "ground_state": {"method": "r²SCAN", "program": "our DFT code", "energy_above_hull_meV_per_atom": 77, "magnetic_order": "none"}, "run_times": {"this_property": ["Our DFT code, r²SCAN single point with Bader charges (10 atoms, 320 k-points): 28 s on 16 vCPUs (Intel Xeon)."]}}